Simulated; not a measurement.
{"formula": "Si", "crystal": "Si", "space_group": "Fd-3m", "property": "how much a point defect lowers the lattice thermal conductivity", "of": {"defect": "Sn on Si's site", "site": "8a (0.125, 0.125, 0.125)", "charge": 0, "unpaired_electrons": 0, "guest's_distance_from_that_site_in_r²SCAN_Å": 0.0, "masses_amu": {"Sn": 118.7, "Si": 28.1}, "1e20_per_cm3_as_percent_of_the_atoms": 0.2}, "series": ["Defects on Si's site in Si, at a charge of 0, as scatterers of heat", "Sn on Si's site in Si, at each charge, as a scatterer of heat", "Sn on Si's site in different crystals, at a charge of 0, as a scatterer of heat"], "method": {"programs": "VASP 6.6.1 for the forces, phono3py 4.13 for three-phonon scattering and the Boltzmann equation, FourPhonon 1.3 for four-phonon scattering, and our own scripts for the sum over the three lowest branches, isotope scattering (by Tamura's formula), relaxations, force constants and T-matrix", "steps": ["The defect's spin and starting structure were taken from a separate search of ours in VASP, among several structures. By that search's energies in r²SCAN, set against HSE06's band edges, this is its stable charge for Fermi levels from 0 to 1.14 eV above the valence-band top, in a gap of 1.14 eV.", "It was relaxed in r²SCAN in supercells of 64 and 216 sites, and from r²SCAN's structure in HSE06 and in PBEsol in 64, each at that method's own lattice constants. Since one k-point can distort a defect in the small supercell, r²SCAN relaxed it there with 4 symmetric ones, and the force that one alone then leaves was taken out of the other two methods' relaxations. Its distances and stretching constants are given for the large supercell in r²SCAN, and for the small one in the other two.", "In each of those, force constants were calculated for the guest and its first neighbours, and for any far-moved or spin-bearing atoms and their neighbours, by moves of ±0.02 Å, with symmetry used for equivalent atoms. In r²SCAN's small supercell that was done for the nearest 17 atoms, out to about the second neighbours, and every method takes the outer ones' part from there. HSE06 and PBEsol take the change from the small supercell to the large one from r²SCAN. Further out, to about 11 Å, the change in the force constants comes from the defect's strain and the pure crystal's third-order constants.", "Each phonon's rate of scattering is the T-matrix's, which holds to all orders for one defect in an endless crystal (after Mingo and others, 2010). It's averaged over the defect's orientations, multiplied by the concentration, and added to the phonon's other rates. A rate that is given for a frequency is a weighted mean over the phonons within about 12% of it, each scaled to it as the fourth power (or within about 20% and as the square, for the pure crystal's). So near a sharp resonance it can be far from the rate at that very frequency. Mass and bonds interfere, so their separate parts don't add up to the whole. A resonance here is a frequency at which one scattering channel's phase shift rises through an odd multiple of π/2, where that channel scatters as strongly as it can. It may be sharp or very broad, and is counted only if the shift goes on by at least 0.1π before it falls back. The shifts are found with the crystal's spectrum smoothed over about 0.2% of its highest frequency, so a resonance that needs a sharper feature of that spectrum, such as a flat band's edge, isn't counted. In 200 tests on coarser grids of frequencies and wavevectors, 96% gave the same result within 3%. In the others the lowest resonance moved by up to 60%, or was found on only one grid.", "The pure crystal was relaxed in each method, at 0 K and with no thermal expansion. HSE06's was relaxed in r²SCAN with the hybrid's change in the forces and stress added, as found in a supercell of 64 atoms.", "Its harmonic force constants come from moving each atom by ±0.02 Å, in r²SCAN in a supercell of 216 atoms. HSE06's and PBEsol's are those, plus the method's own difference from r²SCAN in 64 atoms. Each supercell has one k-point, away from Γ, and a cutoff of 420 eV.", "Its third- and fourth-order constants were fitted to the forces in small, randomly shaken supercells, in r²SCAN and in PBEsol. HSE06 has no fit of its own. It takes r²SCAN's, with the third order multiplied by 1.02, the ratio of the two methods' cubic forces in one shaken supercell.", "The conductivity is the lattice's alone, with three-phonon, four-phonon and natural isotope scattering, and is a mean over directions unless one is named. Relaxation times were summed over a mesh of 29,791 wavevectors, except in the three lowest branches, which our own script summed over 6,000 distinct ones that crowd towards Γ. There the three- and four-phonon rates are interpolated, with the three-phonon ones near Γ calculated on meshes two and four times as fine. For longer waves than were calculated, both are taken to fall as the square of the frequency. What the full solution of the Boltzmann equation adds to the relaxation times' result was taken from a mesh of 9,261 wavevectors, and the tunnelling between branches was added."], "known_error": "This method missed our pass mark against measurements at 300 K. For 11 impurities that give few free carriers, r²SCAN's added thermal resistivity is typically off by a factor of 1.6, either way, where the mark was 1.5. The worst three are off by 2.5 to 3, and the conductivity itself typically by 22%. Of 21 pairs of their samples that differ clearly, 15 are in the right order. A twelfth impurity gave no result. The change in the force constants is cut off beyond the nearest atoms, in every method alike. Against r²SCAN's own forces for a frozen sound wave, on ten dopants, that put the bonds' part of the scattering off by about 10% in the middle of the acoustic band, and by a typical factor of 1.5 (2.7 at worst) at the lowest frequencies tested, either way. Against published calculations of 12 defects, r²SCAN's added resistivity is within 40% for nine. For three shallow dopants it's about two to four times smaller than theirs, which we haven't explained."}, "results": {"r²SCAN": {"mean_conductivity_at_300_K_W_per_m_K": {"pure": 159, "1e17 per cm³": 158, "1e18 per cm³": 152, "1e19 per cm³": 127, "1e20 per cm³": 70.9, "1e21 per cm³": 22.4}, "defects_per_cm3_that_lower_it_by": {"a tenth": 3.2e+18, "half": 7.4e+19}, "with_1e20_defects_per_cm3": {"fall_at_300_K_percent": 55, "added_thermal_resistivity_at_300_K_m_K_per_kW": 7.8, "conductivity_at_300_K_with_part_of_the_scattering_W_per_m_K": {"the change of mass alone": 72.0, "the change of the bonds alone": 140}, "other_conductivities_W_per_m_K": {"at 200 K": {"pure": 285, "with_defects": 98.0}, "at 400 K": {"pure": 110, "with_defects": 56.9}, "at 600 K": {"pure": 67.1, "with_defects": 40.8}, "with boundaries that limit free paths to 20 nm, at 300 K": {"pure": 17.9, "with_defects": 13.8}, "with boundaries that limit free paths to 100 nm, at 300 K": {"pure": 46.2, "with_defects": 27.0}, "with boundaries that limit free paths to 1000 nm, at 300 K": {"pure": 95.0, "with_defects": 41.4}}, "below_which_half_of_the_heat_is_carried_by_relaxation_times_at_300_K": {"frequency_THz": {"pure": 3.1}, "free_path_nm": {"pure": 370}}, "mean_scattering_rates_of_phonons_at_300_K_per_ns": {"1 THz": {"by_the_defects": 0.36, "by_their_mass_alone": 0.33, "by_their_bonds_alone": 0.0055, "in_the_pure_crystal": 0.95}, "1.5 THz": {"by_the_defects": 2.8, "by_their_mass_alone": 2.2, "by_their_bonds_alone": 0.029, "in_the_pure_crystal": 2.5}, "2 THz": {"by_the_defects": 21, "by_their_mass_alone": 12, "by_their_bonds_alone": 0.11, "in_the_pure_crystal": 5.5}, "3 THz": {"by_the_defects": 240, "by_their_mass_alone": 300, "by_their_bonds_alone": 1.5, "in_the_pure_crystal": 14}, "4 THz": {"by_the_defects": 84, "by_their_mass_alone": 90, "by_their_bonds_alone": 21, "in_the_pure_crystal": 41}, "6 THz": {"by_the_defects": 74, "by_their_mass_alone": 61, "by_their_bonds_alone": 20, "in_the_pure_crystal": 53}}}, "lowest_resonance": {"frequency_THz": 2.7}, "the_guest's_neighbours": [{"to": "4 Si", "distance_Å": 2.53, "stretching_constant_eV_per_Å2": 8.0}], "Si's_neighbours_in_the_pure_crystal": [{"to": "4 Si", "distance_Å": 2.36, "stretching_constant_eV_per_Å2": 7.8}], "principal_stiffnesses_against_moving_that_atom_alone_eV_per_Å2": {"Sn": [12.8, 12.8, 12.8], "Si in the pure crystal": [13.8, 13.8, 13.8]}}, "HSE06": {"mean_conductivity_at_300_K_W_per_m_K": {"pure": 167, "1e17 per cm³": 167, "1e18 per cm³": 160, "1e19 per cm³": 133, "1e20 per cm³": 73.9, "1e21 per cm³": 23.3}, "defects_per_cm3_that_lower_it_by": {"a tenth": 3.1e+18, "half": 7.1e+19}, "with_1e20_defects_per_cm3": {"fall_at_300_K_percent": 56, "added_thermal_resistivity_at_300_K_m_K_per_kW": 7.6, "conductivity_at_300_K_with_part_of_the_scattering_W_per_m_K": {"the change of mass alone": 75.1, "the change of the bonds alone": 147}, "other_conductivities_W_per_m_K": {"at 200 K": {"pure": 302, "with_defects": 102}, "at 400 K": {"pure": 116, "with_defects": 59.3}, "at 600 K": {"pure": 70.9, "with_defects": 42.7}, "with boundaries that limit free paths to 20 nm, at 300 K": {"pure": 18.1, "with_defects": 13.9}, "with boundaries that limit free paths to 100 nm, at 300 K": {"pure": 46.6, "with_defects": 27.3}, "with boundaries that limit free paths to 1000 nm, at 300 K": {"pure": 97.0, "with_defects": 42.1}}, "below_which_half_of_the_heat_is_carried_by_relaxation_times_at_300_K": {"frequency_THz": {"pure": 3.0}, "free_path_nm": {"pure": 440}}, "mean_scattering_rates_of_phonons_at_300_K_per_ns": {"1 THz": {"by_the_defects": 0.35, "by_their_mass_alone": 0.32, "by_their_bonds_alone": 0.006, "in_the_pure_crystal": 0.88}, "1.5 THz": {"by_the_defects": 2.8, "by_their_mass_alone": 2.2, "by_their_bonds_alone": 0.032, "in_the_pure_crystal": 2.3}, "2 THz": {"by_the_defects": 21, "by_their_mass_alone": 12, "by_their_bonds_alone": 0.12, "in_the_pure_crystal": 5.0}, "3 THz": {"by_the_defects": 220, "by_their_mass_alone": 310, "by_their_bonds_alone": 1.6, "in_the_pure_crystal": 13}, "4 THz": {"by_the_defects": 83, "by_their_mass_alone": 89, "by_their_bonds_alone": 24, "in_the_pure_crystal": 39}, "6 THz": {"by_the_defects": 74, "by_their_mass_alone": 60, "by_their_bonds_alone": 20, "in_the_pure_crystal": 56}}}, "lowest_resonance": {"frequency_THz": 2.7}, "the_guest's_neighbours": [{"to": "4 Si", "distance_Å": 2.52, "stretching_constant_eV_per_Å2": 8.4}], "Si's_neighbours_in_the_pure_crystal": [{"to": "4 Si", "distance_Å": 2.35, "stretching_constant_eV_per_Å2": 8.1}], "principal_stiffnesses_against_moving_that_atom_alone_eV_per_Å2": {"Sn": [13.1, 13.1, 13.1], "Si in the pure crystal": [14.3, 14.3, 14.3]}}, "PBEsol": {"mean_conductivity_at_300_K_W_per_m_K": {"pure": 127, "1e17 per cm³": 127, "1e18 per cm³": 122, "1e19 per cm³": 103, "1e20 per cm³": 60.5, "1e21 per cm³": 20.5}, "defects_per_cm3_that_lower_it_by": {"a tenth": 3.4e+18, "half": 8.6e+19}, "with_1e20_defects_per_cm3": {"fall_at_300_K_percent": 52, "added_thermal_resistivity_at_300_K_m_K_per_kW": 8.7, "conductivity_at_300_K_with_part_of_the_scattering_W_per_m_K": {"the change of mass alone": 61.7, "the change of the bonds alone": 113}, "other_conductivities_W_per_m_K": {"at 200 K": {"pure": 231, "with_defects": 85.2}, "at 400 K": {"pure": 87.3, "with_defects": 47.6}, "at 600 K": {"pure": 52.9, "with_defects": 33.5}, "with boundaries that limit free paths to 20 nm, at 300 K": {"pure": 15.3, "with_defects": 12.1}, "with boundaries that limit free paths to 100 nm, at 300 K": {"pure": 36.2, "with_defects": 22.8}, "with boundaries that limit free paths to 1000 nm, at 300 K": {"pure": 73.1, "with_defects": 34.9}}, "below_which_half_of_the_heat_is_carried_by_relaxation_times_at_300_K": {"frequency_THz": {"pure": 2.6}, "free_path_nm": {"pure": 540}}, "mean_scattering_rates_of_phonons_at_300_K_per_ns": {"1 THz": {"by_the_defects": 0.47, "by_their_mass_alone": 0.41, "by_their_bonds_alone": 0.0079, "in_the_pure_crystal": 1.1}, "1.5 THz": {"by_the_defects": 4.3, "by_their_mass_alone": 3.1, "by_their_bonds_alone": 0.044, "in_the_pure_crystal": 2.8}, "2 THz": {"by_the_defects": 54, "by_their_mass_alone": 21, "by_their_bonds_alone": 0.18, "in_the_pure_crystal": 6.3}, "3 THz": {"by_the_defects": 76, "by_their_mass_alone": 160, "by_their_bonds_alone": 7.5, "in_the_pure_crystal": 21}, "4 THz": {"by_the_defects": 59, "by_their_mass_alone": 53, "by_their_bonds_alone": 43, "in_the_pure_crystal": 66}, "6 THz": {"by_the_defects": 64, "by_their_mass_alone": 50, "by_their_bonds_alone": 24, "in_the_pure_crystal": 84}}}, "lowest_resonance": {"frequency_THz": 2.4}, "the_guest's_neighbours": [{"to": "4 Si", "distance_Å": 2.52, "stretching_constant_eV_per_Å2": 7.9}], "Si's_neighbours_in_the_pure_crystal": [{"to": "4 Si", "distance_Å": 2.35, "stretching_constant_eV_per_Å2": 7.7}], "principal_stiffnesses_against_moving_that_atom_alone_eV_per_Å2": {"Sn": [12.0, 12.0, 12.0], "Si in the pure crystal": [13.1, 13.1, 13.1]}}}, "agreement": "At 300 K, 1e20 of these defects per cm³ lower the mean conductivity by 55% in r²SCAN, 56% in HSE06 and 52% in PBEsol. So the methods agree closely on the added resistivity, whose largest value is 1.15 times the smallest. Beside that of the Si that it replaces, the guest's mean stiffness is 7% lower in r²SCAN, 8% lower in HSE06 and 9% lower in PBEsol. In every method the change of mass alone scatters more than that of the bonds. The lowest resonance is at 2.7 THz in r²SCAN, 2.7 THz in HSE06 and 2.4 THz in PBEsol.", "structure": {"host": {"cell_in_Å": {"r²SCAN": {"a": 5.44}, "HSE06": {"a": 5.432}, "PBEsol": {"a": 5.436}}, "sites_in_r²SCAN": [["Si", "8a", 0.125, 0.125, 0.125]], "origin_choice": 2, "starting_structure": "a measured one from the Crystallography Open Database"}, "the_guest's_place_in_r²SCAN_as_fractions_of_the_cell": [0.125, 0.125, 0.125], "nearby_atoms_in_r²SCAN_in_Å_from_the_guest_with_x_along_a_and_y_in_the_plane_of_a_and_b": [["Sn", 0.0, 0.0, 0.0], ["Si", 1.46, -1.46, 1.46], ["Si", 1.46, 1.46, -1.46], ["Si", -1.46, 1.46, 1.46], ["Si", -1.46, -1.46, -1.46], ["Si", 0.0, 2.75, 2.75], ["Si", 0.0, -2.75, -2.75], ["Si", -2.75, -2.75, 0.0], ["Si", -2.75, 0.0, 2.75], ["Si", 2.75, 2.75, 0.0], ["Si", 2.75, 0.0, -2.75], ["Si", 0.0, 2.75, -2.75], ["Si", -2.75, 0.0, -2.75], ["Si", -2.75, 2.75, 0.0], ["Si", 0.0, -2.75, 2.75], ["Si", 2.75, -2.75, 0.0], ["Si", 2.75, 0.0, 2.75]]}, "notes": {"on all the methods": ["These values are for this defect alone, spread at random, with no clusters or precipitates. The higher concentrations may be far more than the crystal can dissolve.", "Spin–orbit coupling is left out.", "In r²SCAN, the added resistivity at 1e20 per cm³ changes by 2.4% without the finest mesh of wavevectors, by relaxation times, and by 0.74% if the second neighbours' own force constants come from the strain alone.", "The pure crystal's own force constants and scattering rates were calculated once beforehand, in 83 core-hours, which the runs below leave out."]}, "run_times": ["r²SCAN relaxation in VASP, 2 runs (64 to 216 atoms): 409 to 468 s each on 32 vCPUs (AMD EPYC).", "r²SCAN relaxation in VASP (64 atoms): 41 s on 16 vCPUs (Intel Xeon).", "r²SCAN force constants in VASP (64 atoms): 344 s on 16 vCPUs (AMD EPYC).", "the change in the force constants, and the supercell's stability, 4 runs: 1 to 2 s each on 4 vCPUs (AMD EPYC, Intel Xeon).", "r²SCAN force constants in VASP, 2 runs (216 atoms): 657 to 1,696 s each on 32 vCPUs (AMD EPYC, Intel Xeon).", "the T-matrix, and the Boltzmann equation in phono3py, 3 runs: 286 to 329 s each on 16 vCPUs (AMD EPYC, Intel Xeon).", "the scattering's phase shifts, for any resonances, 3 runs: 83 to 105 s each on 16 vCPUs (Intel Xeon).", "HSE06 relaxation in VASP (64 atoms): 233 s on 16 vCPUs (AMD EPYC).", "HSE06 force constants in VASP (64 atoms): 781 s on 16 vCPUs (AMD EPYC).", "PBEsol relaxation in VASP (64 atoms): 46 s on 16 vCPUs (AMD EPYC).", "PBEsol force constants in VASP (64 atoms): 119 s on 16 vCPUs (AMD EPYC)."]}